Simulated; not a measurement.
{"formula": "RhPd6Ag", "space_group": "P4/mmm", "property": "relaxed structure and formation energy", "method": {"name": "r²SCAN", "program": "dft", "known_error": "On alloys and other crystals with few anions or none in our tests, it missed measured formation enthalpies by 0.05 eV per atom and volumes by 1.5% on average. Its competing phases and elements may have used any of our builds. Put on one zero, their energies agreed within 0.13 meV per atom in nine of ten, but about one magnetic run in fifty ended in another state."}, "notes": ["A learned potential took the relaxation's first steps, and DFT finished it. No distortion of lower symmetry was looked for, except any that an order of spins or orbitals brings, so the crystal may be unstable against one.", "The hull is built from a list of measured and predicted phases of these elements, in the same method. Most of those were relaxed by a learned potential and then loosely by DFT, which in a few left the potential's cell as it was.", "In our tests the cohesive energies of 22 transition metals missed by 0.4 eV per atom on average, and a compound carries its elements' errors in proportion.", "The states at the Fermi level are averaged over about 0.1 eV.", "A label such as Pd1 counts that element's sites, in the structure's order.", "The formation energy is relative to fcc Rh, fcc Pd (ferromagnetic in r²SCAN, unlike the real metal; the moments lower that metal by about 10 meV per Pd atom) and fcc Ag.", "Our list of phases has no other structure of this formula, so none was compared.", "The calculation leaves out spin–orbit coupling, which is strong on Rh, and can change or remove the moments, and with them the order and any gap.", "r²SCAN can give a metal moments that are too large, or that the real one lacks, and can choose the wrong order."], "values": {"formation_energy_eV_per_atom": 0.019, "energy_above_hull_meV_per_atom": 38, "cohesive_energy_eV_per_atom": 4.09, "band_gap_eV": 0.0, "states_at_fermi_level_per_eV_per_atom": 0.94, "unenhanced_sommerfeld_coefficient_mJ_per_K2_per_mol_of_atoms": 2.22, "density_g_per_cm3": 11.65, "volume_Å3_per_atom": 15.13, "magnetic_order": "ferromagnetic", "kind_of_order_is_decided_in_this_method": true, "net_moment_μB_per_formula_unit": 3.5, "dimensions_of_bonding": 3, "is_polar": false, "nearest_neighbours_Å": {"Pd–Pd": 2.74, "Rh–Pd": 2.74, "Pd–Ag": 2.78}, "neighbours": {"Rh": "12 Pd (8 at 2.74 and 4 at 2.78 Å) [cuboctahedron]", "Pd1": "8 Pd at 2.74 Å and 4 Rh at 2.78 Å [cuboctahedron]", "Pd2": "4 Ag at 2.78 Å and 8 Pd at 2.81 Å [cuboctahedron]", "Pd3": "2 Rh at 2.74 Å, 8 Pd (2 at 2.74, 4 at 2.78 and 2 at 2.81 Å) and 2 Ag at 2.81 Å [cuboctahedron]", "Ag": "12 Pd (4 at 2.78 and 8 at 2.81 Å) [cuboctahedron]"}, "shortest_distances_of_other_pairs_Å": {"Rh–Ag": 3.93, "Rh–Rh": 3.93, "Ag–Ag": 3.93}, "lowest_mixture_of_other_formulas": [{"formula": "Pd", "share_of_atoms": 0.625}, {"formula": "PdAg", "space_group": "R-3m", "share_of_atoms": 0.25, "formation_energy_eV_per_atom": -0.076, "structure_is_from": "the Materials Project"}, {"formula": "Rh", "share_of_atoms": 0.125}], "energy_above_that_mixture_meV_per_atom": 38}, "structure": {"cell": {"a": 3.926, "c": 7.85}, "sites": [["Rh", "1a", 0, 0, 0], ["Pd", "1c", 0.5, 0.5, 0], ["Pd", "1d", 0.5, 0.5, 0.5], ["Pd", "4i", 0, 0.5, 0.2434], ["Ag", "1b", 0, 0, 0.5]], "relaxed_in": "r²SCAN", "before_relaxation": {"source": "a calculated one from the Alexandria database", "space_group": "P4/mmm", "cell": {"a": 3.962, "c": 7.915}, "sites": [["Rh", "1a", 0, 0, 0], ["Pd", "1c", 0.5, 0.5, 0], ["Pd", "1d", 0.5, 0.5, 0.5], ["Pd", "4i", 0, 0.5, 0.2439], ["Ag", "1b", 0, 0, 0.5]]}}, "run_times": {"relaxation_and_ground_state": ["The learned potential PET-MAD, first guess at the structure, which DFT may not use (8 atoms): 15 s on 4 vCPUs (AMD EPYC).", "r²SCAN single point, 13 runs: from 11 s (8 atoms, 64 k-points, spin-polarised) to 40 s (8 atoms, 784 k-points, spin-polarised) on 4 vCPUs (AMD EPYC), summing to 5.2 min.", "r²SCAN single point, 9 runs (spin-polarised): from 16 s (16 atoms, 192 k-points, light settings) to 71 s (32 atoms, 196 k-points) on 16 vCPUs, summing to 5.5 min.", "r²SCAN relaxation, 3 runs (spin-polarised, 4 steps): from 10 s (8 atoms, 294 k-points) to 45 s (16 atoms, 392 k-points) on 16 vCPUs (AMD EPYC), summing to 75 s.", "r²SCAN single point with band energies (8 atoms, 784 k-points, bands at 186 k-points, spin-polarised): 22 s on 16 vCPUs (AMD EPYC).", "Together these used 2.3 vCPU-hours."]}}